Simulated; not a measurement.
{"formula": "KPdAlF6", "space_group": "P312", "property": "band gap", "method": {"name": "HSE06, without phonons or spin–orbit coupling", "program": "dft", "known_error": "In our one test on a magnet of a 4d or 5d metal HSE06's gap was about 2 eV wider than the measured one, and in 44 magnetic insulators of 3d metals it missed by 0.7 eV on average."}, "notes": ["Whether the gap is direct is judged in the zone of the magnetic cell, which is twice as large as the crystal's primitive cell and folds its bands.", "Excitations within a partly filled d shell can absorb light far below this gap.", "The remaining notes are on the crystal's structure and ground state.", "r²SCAN can choose the wrong magnetic order, or give one to a crystal that really has none."], "caution": "The crystal's structure or ground state is in some doubt; see the notes after the results.", "structure": {"cell": {"a": 5.378, "c": 5.551}, "sites": [["K", "1a", 0, 0, 0], ["Pd", "1d", "1/3", "2/3", 0.5], ["Al", "1f", "2/3", "1/3", 0.5], ["F", "6l", 0.3945, 0.0503, 0.6865]], "relaxed_in": "r²SCAN", "starting_structure": "a calculated one from the Alexandria database"}, "values": {"band_gap_eV": 4.22, "gap_type": "indirect", "least_direct_gap_eV": 4.27}, "ground_state": {"method": "r²SCAN", "program": "dft", "energy_above_hull_meV_per_atom": 29, "band_gap_eV": 2.42, "magnetic_order": "antiferromagnetic", "kind_of_order_is_decided_in_this_method": false}, "notes_on_the_results": {"notes": ["The remaining notes are on the crystal's structure and ground state.", "The magnetic order is undecided, since the lowest states are too close to rank with confidence.", "The gap depends on the order: in r²SCAN and on the same k-points, another state, with a net moment of 2.0 μB per formula unit, has a gap that is 0.07 eV narrower."]}, "run_times": {"this_property": ["HSE06 single point (18 atoms, 32 k-points, spin-polarised): 51 s on 16 vCPUs (Intel Xeon)."]}}